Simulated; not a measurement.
{"material": "amorphous SiO₂/largely crystalline HfO₂ with an oxide layer of Ag", "family": "dipole layers between amorphous silica and largely crystalline hafnia", "design": {"dopant": "Ag", "codopant": null, "share": 50}, "added_cations_1e14_per_cm2": {"Ag": 7.26}, "method": "Learned potentials made this structure. NEP89 quenched the two films, and PET-MAD relaxed them, and then, with every mass set to 25 u, melted the middle of the stack at 5000 K, held it at 3200 K for 4.5 ps, cooled it to 1400 K in 9 ps and then to 100 K, and relaxed it. r²SCAN at 500 eV (PAW, Γ point, dipole correction) then relaxed it for up to 12 steps, towards 0.12 eV/Å. Atoms tagged 0 stayed where the potentials put them, and those tagged 2 moved as one body. The undoped stacks' and crystalline oxides' values were calculated beforehand in the DFT code, with the same PAW files. A threshold shift is the vacuum step of a blank, which is the same stack with a layer of HfO₂, less this stack's.", "check_against_measurements": "This method missed its check: for six elements, differences between mean shifts were 0.32 V off, where 0.25 was allowed and predicting no change gives 0.44. That supports a large change's direction, and not its size. The other quantities are unchecked. No measured shift was compared for Ag.", "limits": "There is no silicon channel, gate metal or fixed charge, and the layer was put at the interface by hand. The potentials have no explicit long-range electrostatics. PET-MAD's energies favour large dipoles more than r²SCAN's do, so it probably exaggerates differences between layers. The slab's free faces can set its gap. The melt's height is fixed by an assumed volume for each oxide, which the added thickness mostly repeats.", "note": "This is one small glass. Its step scatters from glass to glass by 0.6 to 1.2 V, depending on the layer, so only the mean of many is a prediction. A state's shares are as the DFT code divides it among the atoms, and another division would give other shares.", "zero_of_the_shifts": "The blank only adds HfO₂ to HfO₂, which should shift nothing, yet its vacuum step lies 0.26 ± 0.05 V from that of the stack with no layer, for an unknown cause. So the zero of these shifts is unsure by about that much, and those from the blank were mostly more negative than the measured ones.", "threshold_shift_of_all_cells_V": {"mean": -0.943, "standard_error": 0.082, "cells": 121, "mean_from_the_stack_with_no_layer": -0.669}, "r2SCAN": {"vacuum_step_hafnia_less_silica_eV": 0.186, "slab_gap_eV": 0.736, "highest_filled_state_shares": {"O": 0.45, "Si": 0.01, "Hf": 0.02, "Ag": 0.52}, "lowest_empty_state_shares": {"O": 0.53, "Si": 0.01, "Hf": 0.03, "Ag": 0.44}, "threshold_shift_V": -0.96, "largest_force_left_eV_per_angstrom": 0.114, "dopants": {"Ag": {"effective_coordination_number": 2.26, "oxygen_bond_angstrom": 2.302, "share_of_its_oxygens_on_Si": 0.33, "share_of_its_oxygens_on_Hf": 0.67}}, "Si_O_Si_bridges": 47, "oxygens_on_one_Si": 2, "O_O_bonds": 0}, "structure_from_the_learned_potentials": {"cell_angstrom": [10.5, 10.5, 29.0], "elements": "O O O O O O Si O O O O Si O Si O O O O O O Si Si O O O Si O O Si Si O O Si O O O Si Si O O O Si O Si O Si O O O O O Si Si Si O O Si Si O Si O Si O Si O O O Si O O O Si O O O Hf O O O Hf Hf Hf O O O Hf Hf O O O O O O O O O O O Hf O O Hf O Hf O Hf O O Hf Hf O O Hf O O Hf Hf Hf O O O O O Hf Hf Hf O O O O O O Hf O O O Hf Hf O O Hf Hf O O O Ag Ag Ag O Ag Ag O Ag Ag Ag O", "tags": "100011010110110101000100011010111101001101001011100110001101101100100010121122221211212212122221111112212112212121122112222121111212211211122212111111111111", "positions_angstrom": [[0.344, 6.018, 12.854], [0.661, 9.747, 8.405], [6.392, 0.08, 6.14], [7.056, 6.276, 8.03], [9.174, 1.29, 12.132], [6.562, 4.458, 9.892], [3.548, 4.322, 8.651], [9.772, 2.023, 14.625], [1.014, 5.761, 5.782], [2.54, 8.368, 10.001], [0.582, 8.73, 12.964], [2.032, 4.522, 6.081], [3.917, 6.988, 11.796], [6.505, 9.352, 10.207], [0.21, 8.219, 6.287], [8.61, 2.118, 9.705], [8.786, 9.761, 7.129], [3.6, 5.36, 9.868], [6.623, 9.384, 8.554], [3.448, 2.837, 9.299], [7.683, 5.137, 8.96], [3.654, 8.489, 11.21], [4.848, 4.446, 7.682], [6.923, 8.059, 6.204], [3.56, 4.6, 5.429], [10.285, 6.196, 9.761], [4.955, 4.403, 11.962], [0.083, 6.417, 8.193], [1.786, 9.749, 9.545], [8.781, 2.547, 8.154], [7.16, 8.067, 10.958], [2.511, 4.726, 12.269], [1.426, 9.971, 12.355], [2.991, 9.485, 12.347], [0.452, 0.403, 6.026], [0.318, 3.344, 12.561], [10.4, 6.648, 6.583], [6.131, 1.59, 6.707], [0.661, 4.983, 10.43], [8.783, 7.592, 12.894], [1.228, 3.154, 5.632], [0.896, 4.742, 12.022], [7.602, 1.926, 7.266], [0.953, 1.858, 6.593], [10.463, 7.493, 10.727], [5.069, 4.354, 6.075], [8.746, 5.788, 9.968], [4.949, 9.236, 10.637], [7.077, 2.831, 11.813], [2.431, 1.623, 7.202], [10.278, 2.245, 7.647], [10.316, 1.891, 13.126], [7.966, 1.611, 11.104], [3.51, 1.493, 8.394], [5.62, 2.829, 5.755], [5.017, 1.381, 7.86], [7.241, 7.304, 12.449], [6.532, 4.354, 11.514], [8.871, 6.285, 6.097], [3.759, 5.41, 11.473], [0.997, 10.314, 10.834], [7.275, 6.494, 6.438], [6.232, 7.818, 13.544], [10.271, 7.47, 12.359], [2.263, 4.556, 7.693], [8.531, 4.134, 8.022], [7.087, 0.277, 10.809], [10.399, 9.663, 6.959], [6.222, 5.468, 5.683], [3.064, 0.186, 9.204], [1.113, 0.855, 13.137], [7.186, 9.444, 7.019], [0.605, 9.109, 19.576], [4.085, 10.19, 23.559], [4.116, 9.165, 19.851], [9.36, 8.064, 19.365], [9.321, 2.544, 21.557], [7.581, 7.75, 23.513], [7.587, 10.193, 23.562], [5.832, 3.791, 23.141], [5.836, 2.798, 19.42], [7.584, 1.133, 22.036], [9.351, 1.38, 17.952], [7.539, 1.397, 19.832], [4.083, 2.497, 23.508], [0.684, 0.072, 18.125], [4.087, 6.378, 22.036], [9.334, 0.014, 21.748], [6.045, 4.161, 17.846], [4.082, 4.941, 23.567], [0.926, 0.172, 16.069], [2.327, 2.537, 21.556], [0.587, 4.937, 23.571], [9.329, 7.791, 21.556], [5.836, 0.014, 21.744], [7.606, 3.927, 19.795], [9.295, 4.146, 17.883], [7.443, 0.067, 16.017], [2.253, 2.773, 19.377], [7.54, 6.634, 19.892], [0.601, 1.381, 19.85], [5.837, 9.042, 23.134], [5.83, 2.541, 21.553], [4.197, 5.396, 17.889], [7.582, 4.942, 23.571], [9.317, 2.728, 19.442], [4.109, 4.897, 16.03], [0.577, 2.495, 23.512], [9.331, 3.792, 23.146], [5.828, 8.019, 19.402], [5.836, 5.262, 21.752], [4.106, 1.43, 19.952], [7.584, 6.381, 22.041], [4.18, 6.647, 19.807], [5.747, 1.436, 17.923], [2.338, 9.039, 23.134], [0.588, 6.375, 22.039], [7.554, 0.12, 18.063], [9.345, 6.618, 17.952], [2.343, 7.786, 21.549], [7.577, 2.499, 23.514], [4.091, 7.748, 23.507], [9.336, 5.265, 21.759], [2.389, 7.936, 19.411], [4.084, 1.128, 22.034], [0.523, 5.332, 18.34], [0.584, 6.644, 19.922], [7.613, 9.142, 19.531], [2.444, 1.334, 17.986], [0.593, 7.746, 23.506], [0.542, 3.945, 19.809], [2.336, 5.259, 21.749], [9.335, 9.044, 23.139], [5.719, 9.423, 17.872], [5.926, 6.698, 17.751], [0.585, 10.186, 23.565], [7.645, 5.327, 18.342], [4.09, 0.068, 18.417], [3.982, 3.893, 19.28], [2.332, 0.011, 21.745], [0.583, 1.127, 22.038], [2.333, 3.791, 23.142], [2.488, 9.336, 17.92], [5.837, 7.79, 21.549], [9.379, 9.415, 17.693], [5.547, 0.246, 15.072], [2.764, 1.02, 15.228], [0.56, 2.879, 16.148], [1.772, 3.882, 17.601], [4.556, 2.161, 13.394], [6.076, 7.381, 15.622], [2.318, 6.441, 17.991], [4.922, 2.737, 16.075], [2.743, 3.908, 14.705], [9.441, 0.1, 15.677], [7.195, 5.639, 12.211]]}, "structure_after_r2SCAN": {"cell_angstrom": [10.5, 10.5, 29.0], "elements": "O O O O O O Si O O O O Si O Si O O O O O O Si Si O O O Si O O Si Si O O Si O O O Si Si O O O Si O Si O Si O O O O O Si Si Si O O Si Si O Si O Si O Si O O O Si O O O Si O O O Hf O O O Hf Hf Hf O O O Hf Hf O O O O O O O O O O O Hf O O Hf O Hf O Hf O O Hf Hf O O Hf O O Hf Hf Hf O O O O O Hf Hf Hf O O O O O O Hf O O O Hf Hf O O Hf Hf O O O Ag Ag Ag O Ag Ag O Ag Ag Ag O", "tags": "100011010110110101000100011010111101001101001011100110001101101100100010121122221211212212122221111112212112212121122112222121111212211211122212111111111111", "positions_angstrom": [[0.377, 6.038, 12.828], [0.661, 9.747, 8.405], [6.392, 0.08, 6.14], [7.056, 6.276, 8.03], [9.195, 1.285, 12.113], [6.562, 4.453, 9.878], [3.548, 4.322, 8.651], [9.902, 2.04, 14.565], [1.014, 5.761, 5.782], [2.574, 8.354, 9.97], [0.596, 8.757, 12.963], [2.032, 4.522, 6.081], [3.919, 6.983, 11.79], [6.53, 9.36, 10.197], [0.21, 8.219, 6.287], [8.623, 2.114, 9.698], [8.786, 9.761, 7.129], [3.614, 5.37, 9.854], [6.623, 9.384, 8.554], [3.448, 2.837, 9.299], [7.683, 5.137, 8.96], [3.679, 8.478, 11.195], [4.848, 4.446, 7.682], [6.923, 8.059, 6.204], [3.56, 4.6, 5.429], [10.292, 6.205, 9.761], [4.978, 4.422, 11.936], [0.083, 6.417, 8.193], [1.8, 9.727, 9.534], [8.781, 2.547, 8.154], [7.248, 8.069, 10.858], [2.531, 4.717, 12.246], [1.457, 9.977, 12.337], [3.011, 9.477, 12.313], [0.452, 0.403, 6.026], [0.294, 3.369, 12.461], [10.4, 6.648, 6.583], [6.131, 1.59, 6.707], [0.695, 5.011, 10.403], [8.8, 7.6, 12.872], [1.228, 3.154, 5.632], [0.925, 4.762, 11.997], [7.602, 1.926, 7.266], [0.953, 1.858, 6.593], [10.466, 7.51, 10.714], [5.069, 4.354, 6.075], [8.758, 5.777, 9.965], [4.982, 9.213, 10.626], [7.107, 2.85, 11.798], [2.431, 1.623, 7.202], [10.278, 2.245, 7.647], [10.379, 1.907, 13.046], [7.985, 1.613, 11.1], [3.51, 1.493, 8.394], [5.62, 2.829, 5.755], [5.017, 1.381, 7.86], [7.281, 7.334, 12.356], [6.547, 4.372, 11.502], [8.871, 6.285, 6.097], [3.774, 5.41, 11.462], [0.997, 10.268, 10.813], [7.275, 6.494, 6.438], [6.217, 7.937, 13.346], [10.296, 7.492, 12.352], [2.263, 4.556, 7.693], [8.531, 4.134, 8.022], [7.087, 0.29, 10.803], [10.399, 9.663, 6.959], [6.222, 5.468, 5.683], [3.064, 0.186, 9.204], [1.183, 0.907, 13.028], [7.186, 9.444, 7.019], [0.994, 9.23, 19.299], [4.516, 10.332, 23.277], [4.54, 9.292, 19.575], [9.766, 8.16, 19.102], [9.753, 2.686, 21.276], [8.013, 7.892, 23.232], [8.019, 10.335, 23.28], [6.264, 3.933, 22.86], [6.255, 2.935, 19.152], [8.015, 1.275, 21.754], [9.776, 1.494, 17.712], [7.962, 1.543, 19.557], [4.514, 2.639, 23.227], [1.108, 0.186, 17.899], [4.519, 6.519, 21.754], [9.766, 0.155, 21.466], [6.474, 4.266, 17.56], [4.513, 5.082, 23.285], [1.268, 0.244, 15.821], [2.759, 2.679, 21.274], [1.019, 5.079, 23.289], [9.761, 7.933, 21.274], [6.268, 0.156, 21.462], [8.034, 4.069, 19.517], [9.723, 4.258, 17.598], [7.835, 0.222, 15.764], [2.685, 2.902, 19.095], [7.982, 6.772, 19.602], [1.042, 1.517, 19.569], [6.268, 9.184, 22.852], [6.262, 2.683, 21.271], [4.618, 5.518, 17.618], [8.014, 5.084, 23.289], [9.746, 2.872, 19.173], [4.579, 5.114, 15.736], [1.009, 2.637, 23.23], [9.763, 3.934, 22.864], [6.248, 8.14, 19.137], [6.267, 5.404, 21.47], [4.518, 1.571, 19.658], [8.016, 6.522, 21.759], [4.602, 6.78, 19.521], [6.18, 1.548, 17.677], [2.77, 9.181, 22.852], [1.02, 6.516, 21.757], [7.943, 0.261, 17.841], [9.769, 6.741, 17.666], [2.775, 7.928, 21.267], [8.008, 2.641, 23.232], [4.523, 7.89, 23.225], [9.767, 5.407, 21.477], [2.81, 8.051, 19.138], [4.516, 1.27, 21.752], [0.951, 5.462, 18.048], [1.006, 6.772, 19.628], [8.039, 9.278, 19.253], [2.855, 1.454, 17.69], [1.024, 7.887, 23.224], [0.982, 4.08, 19.513], [2.767, 5.401, 21.467], [9.767, 9.186, 22.857], [6.13, 9.535, 17.584], [6.347, 6.805, 17.511], [1.017, 10.328, 23.283], [8.066, 5.443, 18.058], [4.507, 0.187, 18.151], [4.402, 4.023, 19.001], [2.764, 0.153, 21.463], [1.015, 1.269, 21.757], [2.765, 3.933, 22.86], [2.9, 9.457, 17.659], [6.268, 7.932, 21.267], [9.779, 9.536, 17.36], [5.838, 0.111, 14.985], [3.186, 1.072, 15.173], [0.887, 2.953, 15.931], [2.206, 4.012, 17.291], [4.848, 1.985, 13.234], [6.174, 7.428, 15.389], [2.747, 6.566, 17.718], [5.429, 2.796, 15.78], [3.192, 3.896, 14.635], [9.802, 0.171, 15.549], [7.213, 5.667, 12.175]]}, "run_times": ["melt and quench of 2 cells with the learned potential PET-MAD, 64 runs (156 atoms): 2,082 to 5,046 s each on 4 vCPUs (AMD EPYC, Intel Xeon).", "r²SCAN relaxation, 124 runs (156 atoms): 103 to 966 s each on 16 vCPUs (AMD EPYC, Intel Xeon).", "HSE06 single point, 4 runs (156 atoms): 426 to 676 s each on 16 vCPUs (AMD EPYC, Intel Xeon)."]}